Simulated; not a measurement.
{"formula": "Ca2AgSn8", "space_group": "P4/mmm", "property": "relaxed structure and formation energy", "method": {"name": "r²SCAN", "program": "dft", "known_error": "On alloys and other crystals with few anions or none in our tests, it missed measured formation enthalpies by 0.05 eV per atom and volumes by 1.5% on average. Its competing phases and elements may have used any of our builds. Put on one zero, their energies agreed within 0.13 meV per atom in nine of ten, but about one magnetic run in fifty ended in another state."}, "notes": ["A learned potential took the relaxation's first steps, and DFT finished it. No distortion of lower symmetry was looked for, except any that an order of spins or orbitals brings, so the crystal may be unstable against one.", "The values with spin–orbit coupling rest on a further run, with no atom moved. All the others leave it out.", "The hull is built from a list of measured and predicted phases of these elements, in the same method. Most of those were relaxed by a learned potential and then loosely by DFT, which in a few left the potential's cell as it was.", "In our tests the cohesive energies of 22 transition metals missed by 0.4 eV per atom on average, and a compound carries its elements' errors in proportion.", "The states at the Fermi level are averaged over about 0.1 eV.", "A label such as Sn1 counts that element's sites, in the structure's order.", "The formation energy is relative to fcc Ca, fcc Ag and grey Sn.", "Our list of phases has no other structure of this formula, so none was compared.", "r²SCAN puts grey tin, the reference for Sn, about 0.1 eV per atom too far below white tin, the metal (against the real difference in Mehl et al., arXiv:2010.07168). So a metal's formation energy can be about 0.1 eV too high for each Sn atom, as our fit to measured intermetallics also finds, with a wide scatter. That changes its energy above the hull only where elemental Sn is a competing phase."], "structure": {"cell": {"a": 4.753, "c": 12.946}, "sites": [["Ca", "2g", 0, 0, 0.3205], ["Ag", "1a", 0, 0, 0], ["Sn", "2e", 0, 0.5, 0.5], ["Sn", "2h", 0.5, 0.5, 0.3142], ["Sn", "4i", 0, 0.5, 0.1323]], "relaxed_in": "r²SCAN", "before_relaxation": {"source": "a calculated one from the Alexandria database", "space_group": "P4/mmm", "cell": {"a": 4.752, "c": 13.202}, "sites": [["Ca", "2g", 0, 0, 0.3226], ["Ag", "1a", 0, 0, 0], ["Sn", "2e", 0, 0.5, 0.5], ["Sn", "2h", 0.5, 0.5, 0.314], ["Sn", "4i", 0, 0.5, 0.1324]]}}, "values": {"formation_energy_eV_per_atom": -0.181, "energy_above_hull_meV_per_atom": 122, "cohesive_energy_eV_per_atom": 3.19, "band_gap_eV": 0.0, "states_at_fermi_level_per_eV_per_atom": 0.46, "unenhanced_sommerfeld_coefficient_mJ_per_K2_per_mol_of_atoms": 1.09, "density_g_per_cm3": 6.46, "volume_Å3_per_atom": 26.59, "magnetic_order": "none", "formation_energy_with_spin_orbit_eV_per_atom": -0.18, "band_gap_with_spin_orbit_eV": 0.0, "states_at_fermi_level_with_spin_orbit_per_eV_per_atom": 0.46, "dimensions_of_bonding": 3, "is_polar": false, "nearest_neighbours_Å": {"Ag–Sn": 2.93, "Ca–Sn": 3.32, "Sn–Sn": 3.35}, "neighbours": {"Ca": "12 Sn (4 at 3.32, 4 at 3.36 and 4 at 3.40 Å) [cuboctahedron]", "Ag": "8 Sn at 2.93 Å [cube]", "Sn1": "4 Ca at 3.32 Å and 8 Sn (4 at 3.36 and 4 at 3.38 Å) [cuboctahedron]", "Sn2": "8 Sn (4 at 3.35 and 4 at 3.38 Å) and 4 Ca at 3.36 Å", "Sn3": "2 Ag at 2.93 Å (108° apart), 7 Sn (2 at 3.35, 4 at 3.36 and 1 at 3.43 Å) and 2 Ca at 3.40 Å"}, "lowest_mixture_of_other_formulas": [{"formula": "Sn", "share_of_atoms": 0.455}, {"formula": "CaSn2", "space_group": "R-3m", "share_of_atoms": 0.273, "formation_energy_eV_per_atom": -0.548, "structure_is_by_analogy": true}, {"formula": "CaAgSn", "space_group": "P-6m2", "share_of_atoms": 0.273, "formation_energy_eV_per_atom": -0.564, "structure_is_by_analogy": true}], "energy_above_that_mixture_meV_per_atom": 122}, "notes_on_the_results": {"notes": ["No moments survive from a start with parallel spins."]}, "run_times": {"relaxation_and_ground_state": ["The learned potential PET-MAD, first guess at the structure, which DFT may not use (11 atoms): 12 s on 4 vCPUs (AMD EPYC).", "r²SCAN single point, 4 runs (11 atoms): from 10 s (128 k-points, light settings) to 23 s (324 k-points) on 4 vCPUs (AMD EPYC), summing to 62 s.", "r²SCAN relaxation, 2 runs (11 atoms): 9 s (128 k-points, 4 steps) and 15 s (324 k-points, 5 steps) on 16 vCPUs (AMD EPYC).", "r²SCAN single point with band energies (11 atoms, 144 k-points, bands at 102 k-points): 19 s on 16 vCPUs (AMD EPYC).", "r²SCAN single point with density of states (11 atoms, 72 k-points, 576-point k-mesh for the density of states): 23 s on 4 vCPUs (AMD EPYC).", "r²SCAN+SOC single point with density of states (11 atoms, 72 k-points, 576-point k-mesh for the density of states): 26 s on 16 vCPUs (AMD EPYC).", "Together these used 25 vCPU-minutes."]}}